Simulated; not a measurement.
{"formula": "Ca2Bi2O2Se3", "space_group": "C2/m", "property": "large polarons", "method": {"name": "r²SCAN, by Fröhlich's model and Feynman's solution of it, from the band masses, the Born charges and the vibrations at Γ", "program": "dft", "known_error": "In our tests on six simple semiconductors and halides, the electrons' coupling lay within 20% of the value that follows from measurements in five (listed by Devreese, arXiv:cond-mat/0004497) and was half of it in CuCl (whose measured phonon we took from memory), and holes, edges of d or f bands and compounds of Pb, Bi or Po weren't tested."}, "notes": ["Spin–orbit coupling is left out. Where an edge is made of the levels of Bi or Se, other than s levels, it can change that carrier's mass severalfold, and the other values change with the mass.", "Masses are in electron masses, at the polar phonons' energy from each band edge, and α is the Fröhlich coupling. The model leaves out short-range forces, which can trap a carrier whatever its α.", "Here k is in the reciprocal vectors of the cell that is given.", "The remaining notes are on the crystal's structure and ground state.", "Without spin–orbit coupling, the gap in r²SCAN of a compound of Pb, Bi or Po can be far wider than the real one, as it is in PbTe and Bi₂Te₃.", "With spin–orbit coupling a gap in r²SCAN is usually too narrow, so it needn't be nearer the real one than the gap without."], "caution": "Some of these results are doubtful; see the notes after them.", "values": {"electron_frohlich_coupling": 1.43, "electron_polaron_binding_meV": 38, "electron_polaron_mass_m_e": 0.51, "hole_frohlich_coupling": 1.36, "hole_polaron_binding_meV": 36, "hole_polaron_mass_m_e": 0.47, "mean_longitudinal_polar_phonon_meV": 26}, "structure": {"cell": {"a": 13.262, "b": 4.004, "c": 9.269, "beta": 122.46}, "sites": [["Ca", "4i", 0.1184, 0, 0.4036], ["Bi", "4i", 0.3062, 0, 0.8638], ["O", "4i", 0.3125, 0, 0.641], ["Se", "2a", 0, 0, 0], ["Se", "4i", 0.3776, 0, 0.2923]], "relaxed_in": "r²SCAN", "starting_structure": "a calculated one, made by putting other elements into a structure from the Materials Project or the Crystallography Open Database and relaxing it with the learned potential PET-OMat"}, "ground_state": {"method": "r²SCAN", "program": "dft", "energy_above_hull_meV_per_atom": 17, "magnetic_order": "none"}, "notes_on_the_results": {"notes": ["ε∞ is 9.40 and ε₀ is 45.9, and 1/ε∞ − 1/ε₀, as a mean over directions, is 0.0855. The longitudinal polar modes that screen most lie between 14 and 63 meV. One mean stands for them only roughly.", "Electrons, at a point near k = (1, 0.33, 0): the conductivity mass is 0.37, and α uses ⟨√m⟩² = 0.45. Summed over the polar modes, α is 1.43, and with a mean phonon of 26 meV the length √(ħ/2mω) is 18.1 Å. The polaron is bound by 37.8 meV, and its mass is 0.51. With the band's anisotropy, the coupling is taken to add to the polaron's mass as α = 1.70 would in a round band. By direction and band, the masses run from about 0.19 to 1.8 or more, so one mass stands for them only roughly.", "Holes, at the zone-boundary point k = (1, 0, 0): the conductivity mass is 0.35, and α uses ⟨√m⟩² = 0.42. Summed over the polar modes, α is 1.36, and with a mean phonon of 26 meV the length √(ħ/2mω) is 18.9 Å. The polaron is bound by 35.7 meV, and its mass is 0.47. With the band's anisotropy, the coupling is taken to add to the polaron's mass as α = 1.59 would in a round band. By direction and band, the masses run from about 0.17 to 1.1 or more, so one mass stands for them only roughly. Another valley at a point near k = (0, 0.23, 0.5), 0.15 eV further from the gap, is left out.", "With so narrow a calculated gap, ε∞ and a light band's mass can be far off, and the polarons' values with them."]}, "run_times": {"this_property": ["r²SCAN DFPT Γ-point phonons, permittivity and Born charges with their ground state (9 atoms, 120 k-points, further k-points of its own for the field's response): 2.5 min on 16 vCPUs (Intel Xeon).", "r²SCAN single point with band energies (9 atoms, 48 k-points, bands at 197 k-points): 12 s on 16 vCPUs (Intel Xeon).", "r²SCAN single point with band energies, 6 runs (9 atoms, 48 k-points): from 8 s (bands at 8 k-points) to 27 s (bands at 105 k-points) on 4 vCPUs (Intel Xeon), summing to 75 s.", "Together these used 48 vCPU-minutes."]}}